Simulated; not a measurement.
{"formula": "GaAl7O12", "space_group": "R-3", "property": "point defect", "of": {"defect": "interstitial Al"}, "method": {"name": "r²SCAN supercell at one k-point, searched from several starting structures in PBEsol, corrected for its size, and set against HSE06's band edges, with the energies of the states that are stable or nearly so from a larger supercell of 160 atoms", "program": "VASP 6.6.1, with our DFT code for the band edges and the permittivity, and pydefect 0.10.1 for the correction", "known_error": "This sort of defect wasn't checked systematically, but donors' levels deeper than 0.1 eV were 0.4 eV from measured ones on average, and anion vacancies' 0.6 eV; formation energies were 0.5 eV off for Schottky and Frenkel pairs, nearly all in halides, and a like calculation of neutral oxygen vacancies was 0.8 eV off; those tests had no larger supercell."}, "notes": ["Charges from +3 to +1 were calculated, in a supercell of 80 atoms whose images lie 9.6 Å apart. There, at one mean-value k-point, away from Γ, VASP relaxed 28 defect structures with PBEsol, and then, with r²SCAN, the best at each charge that the defect held. A relaxation stops, often at its first step in the second functional, once it is predicted to gain under 4 meV more in the first or 8 meV in the second, and that gain is counted. One that runs out of steps may have up to 50 meV left. The size correction (after Kumagai and Oba) uses a static permittivity of 9.6 to 12.0 by axis.", "The remaining notes are on the crystal's structure and ground state.", "The gap in r²SCAN is typically 20 to 30% too narrow, by our tests."], "caution": "Some of these results are doubtful; see the notes after them.", "values": {"host_band_gap_eV": 7.4, "stable_charges": null, "transition_levels": [{"charges": "+3/+2", "above_valence_band_eV": null, "below_conduction_band_eV": null}, {"charges": "+2/+1", "above_valence_band_eV": null, "below_conduction_band_eV": null}, {"charges": "+1/0", "above_valence_band_eV": 7.35, "below_conduction_band_eV": 0.05, "kind": "shallow donor"}], "formation_energy_with_fermi_level_at_valence_band_top_eV": {"+3": -6.4, "+2": null, "+1": 6.0, "0": 13.35}, "formation_energy_with_fermi_level_in_mid_gap_eV": 4.7, "growth_for_these_energies": {"favours_the_defect": "most", "chemical_potentials_from_elements_at_0_K_eV": {"Al": -3.23}, "in_equilibrium_with": ["the phases into which the crystal would decompose, in its place", "solid Al₂O₃ from the Materials Project", "solid GaO from our own calculations"]}, "opposite_growth": {"chemical_potentials_from_elements_at_0_K_eV": {"Al": -6.62}, "in_equilibrium_with": ["the phases into which the crystal would decompose, in its place", "O₂ gas at 1000 K and 1 bar", "solid Ga₂O₃ from the Materials Project"], "adds_to_formation_energy_eV": 3.39}, "unpaired_electrons": {"+3": 0, "+2": 1, "+1": 0}}, "structure": {"cell": {"a": 9.575, "c": 13.056}, "sites": [["Ga", "6c", 0, 0, 0.1435], ["Al", "6c", 0, 0, 0.3511], ["Al", "18f", 0.0017, 0.5011, 0.1475], ["Al", "18f", 0.0024, 0.5004, 0.3514], ["O", "18f", 0.0005, 0.347, 0.7513], ["O", "18f", 0.0025, 0.1565, 0.2523], ["O", "18f", 0.0138, 0.179, 0.5833], ["O", "18f", 0.0139, 0.8276, 0.0815]], "relaxed_in": "r²SCAN", "starting_structure": "an ordered model of a disordered alloy, made by putting other elements into a structure from the Materials Project or the Crystallography Open Database and relaxing it with the learned potential PET-OMat"}, "ground_state": {"method": "r²SCAN", "program": "our DFT code", "energy_above_hull_meV_per_atom": 8, "magnetic_order": "none"}, "notes_on_the_results": {"notes": ["Aligned by the mean electrostatic potential, HSE06's valence-band top lies 0.88 eV below r²SCAN's, and its conduction-band bottom 0.15 eV above r²SCAN's, whose gap is 6.37 eV with the supercell's settings. Unless it is said below, a deep level stays put while those edges move, so its depth changes by that edge's shift.", "With r²SCAN, VASP also relaxed the states that are stable or nearly so in a larger supercell, of 160 atoms whose images lie 11.9 Å apart, and corrected them likewise. That changed their energies by +0.03 eV at +3, +0.41 eV at +2 with the electron trapped, −0.17 eV at +2 with the electron trapped in another way and +1.52 eV at +1. The results include those changes, while the structures, the relaxation that follows a capture and any other state's energy are the first cell's. Counting from the valence-band top, the first cell alone gave (+3/+2) at 5.33 eV; (+2/+1) unsettled at 5.58 eV; (+1/0) shallow, about 0.054 eV from the conduction-band bottom by a hydrogen-like model. Not all of that is settled. A still larger cell might move (+3/+2) by up to as much again, either way.", "The charges' crossing (+3/+1) lies 6.20 eV above the valence-band top. The level (+1/0) is shallow: no supercell had that charge, and a hydrogen-like model with a calculated band mass of 0.43 free-electron masses binds it by roughly 0.054 eV.", "At a charge of +3, it has 6 O at 1.86 Å. At a charge of +1, it has 6 O at 1.84 to 1.87 Å, and one Ga atom has moved 1.3 Å away from it. At a charge of +2 the defect has the localised electron. 48% of its orbital is on one Ga, with 45% in all on six O nearby. The Ga's 6 bonds to O, of 1.86 to 2.15 Å, lengthen by between 0.03 and 0.32 Å. The Ga moves 0.22 Å relative to those neighbours.", "These energies put the crystal 8 meV per atom above its competing phases of other formulas, which is within the functional's error, so it is taken as level with them, which narrows the chemical potentials' range or fixes them. From its element at 0 K, whatever else that would form, it costs 3.23 eV less.", "The following capture's numbers are only for information, and aren't settled, since the energy of one of its two charges isn't. At a charge of +2 the defect can capture a hole from the valence-band top, which frees 5.15 eV. The atoms then move, by 2.5 amu^½ Å in mass-weighted distance, and give 2.04 eV to phonons, so the emission peaks at 3.12 eV. Of that relaxation, 0.49 eV is the correction for the cell's size, mostly for the ions' polarisation beyond it. The motion and its forces are only those within the cell. By the forces that set off that motion, the phonons' mean energy is 73 meV, and so the Huang–Rhys factor is 28. That makes the band 0.91 eV wide at half its height in the cold, and 0.96 eV at 300 K. The two states' parabolas cross 1.2 eV up, which is the classical barrier to capture without light. Any error in HSE06's gap passes into these energies.", "No run was made at a charge of 0, so a deeper state there isn't ruled out. No run was made at a negative charge, since the search stops where PBEsol shows no level of the defect's own for more electrons, so such a state isn't ruled out.", "At a charge of +2 the electron is loosely trapped. In our tests such ones came out up to 1.1 eV deeper than in HSE06, so that charge's energy and levels aren't settled.", "These numbers aren't settled, and are only for information. The charges that came out stable are +3, +2, +1 and 0. With the Fermi level at the valence-band top, the formation energy came out at −1.25 eV at a charge of +2. A localised carrier's energy is from an orbital of the distorted cell without it, and moves with its band edge from r²SCAN to HSE06. Counted from the valence-band top, the runs put the level (+3/+2) at 5.15 eV and the level (+2/+1) at 7.25 eV.", "O₂ is taken as no richer than at 1000 K and 1 bar, and all else is at 0 K. With the Fermi level less than 2.13 eV above the valence-band top its energy is below zero, so it would form until it had pushed the Fermi level back.", "The size correction reaches 2.5 eV in the first supercell, so the energy at a charge of +3 is less sure. By this method, one electron traps itself in the perfect crystal by 0.56 eV, which is more than a shallow level here binds it. So it may trap itself beside the defect too, and that level be deeper. Only its likeliest places were calculated, so a lower one may have been missed. At a charge of +1 the larger supercell changed the energy by far more than is usual, so the two cells may have relaxed to different structures, and the energies and levels there are less sure. Only the nearest neighbours are listed, so longer bonds may be left out. HSE06 often makes so wide a gap too narrow, by a few tenths of an eV or, in the widest, by over 2 eV, so levels may lie further from one edge or both than is given, and one just inside the true gap may be missed. The edges' error also passes into the formation energies of charged states, and of those with a shallow or localised carrier."]}, "run_times": {"this_property": ["Our DFT code, r²SCAN single point (40 atoms, 32 k-points): 21 s on 4 vCPUs (AMD EPYC 7R32).", "Our DFT code, HSE06 single point with band energies (40 atoms, 3×3×3 k-mesh, bands at 4 k-points): 71 s on 16 vCPUs (AMD EPYC 9R45).", "Our DFT code, r²SCAN single point with band energies (40 atoms, 54 k-points, bands at 4 k-points): 31 s on 4 vCPUs (AMD EPYC 7R43).", "Our DFT code, r²SCAN DFPT Γ-point phonons, permittivity and Born charges with their ground state (40 atoms, 32 k-points, further k-points of its own for the field's response): 69 s on 16 vCPUs (AMD EPYC).", "pydefect, finite-size charge corrections, 42 runs: 2 to 3 s each on 4 vCPUs, summing to 94 s.", "Its runs, timed or not, include those on the perfect crystal, and any on an element, but not those behind its hull of competing phases."]}}